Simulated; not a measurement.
{"formula": "Ta2CrMn", "space_group": "Fm-3m", "property": "plasma frequency and Fermi velocity", "method": {"name": "r²SCAN", "program": "The DFT code and BoltzTraP2 26.3.1", "known_error": "In our tests on 28 metals, its plasma frequencies missed the measured ones by 13% in the median and were mostly too high, most of all in the magnets Fe and FeSn, at 1.7 and 2.6 times the measured."}, "notes": ["BoltzTraP2 interpolated the bands from 120 irreducible k-points. The sums over the Fermi surface are at 300 K, without spin–orbit coupling. The plasma frequency is Drude's, unscreened. All electrons are taken to have one mean free path λ, which isn't calculated. Correlations that make electrons heavier are left out.", "These are the figures of the magnetic order that is given, and can change much with that order.", "The remaining notes are on the crystal's structure and ground state.", "r²SCAN puts the magnetic metals Cr, Fe and Co too low in energy beside many of their compounds, so one that has been made can seem unstable, most of all where that element is among its competing phases.", "r²SCAN can give a metal moments that are too large, or that the real one lacks, and can choose the wrong order."], "values": {"plasma_frequency_eV": 5.29, "rms_fermi_velocity_1e5_m_per_s": 5.02, "resistivity_times_mean_free_path_1e-16_ohm_m2": 10.2, "spin_polarisation_of_current_percent": -53}, "structure": {"cell": {"a": 6.134}, "sites": [["Ta", "8c", 0.25, 0.25, 0.25], ["Cr", "4a", 0, 0, 0], ["Mn", "4b", 0.5, 0.5, 0.5]], "relaxed_in": "r²SCAN", "starting_structure": "a calculated one from the Alexandria database"}, "ground_state": {"method": "r²SCAN", "program": "dft", "energy_above_hull_meV_per_atom": 49, "magnetic_order": "ferromagnetic"}, "notes_on_the_results": {"notes": ["The mean plasma frequency is 2.56 eV for the majority spin and 4.62 eV for the minority spin, which add in squares. In these sums the two spins have 0.12 and 0.49 states per eV and atom, with root-mean-square velocities of 5.48 and 4.90 × 10⁵ m/s. With one relaxation time, the current's spin polarisation is 53%, in favour of the minority spin."]}, "run_times": {"this_property": ["r²SCAN single point with band energies, 2 runs (4 atoms, 16×16×16 k-mesh, spin-polarised): 39 s (bands at 56 k-points) and 45 s (bands at 120 k-points) on 4 vCPUs (Intel Xeon).", "r²SCAN single point with band energies (4 atoms, 16×16×16 k-mesh, bands at 320 k-points, spin-polarised): 11 s on 16 vCPUs (Intel Xeon).", "BoltzTraP2, band interpolation and Boltzmann transport, 2 runs (4 atoms, 9 bands): 12 s (120 irreducible k-points) and 13 s (56 irreducible k-points) on 4 vCPUs (AMD EPYC).", "Together these used 10 vCPU-minutes."]}}